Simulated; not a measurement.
{"step": "SiF* → F* + Si*", "face": "Mo(321)", "about": "Part of a network of reactions for the thermal atomic layer deposition of Mo on itself. The slab was cut from the crystal at rev-vdW-DF2's lattice (a = 3.149 Å), and is 8.2 Å thick, with its lowest 45% of atoms held. It has narrow (110) terraces, between close-packed steps. In rev-vdW-DF2's tests of this slab with Cl, CO and an adatom, a finer k-mesh than the energies' moved an energy of adsorption by up to 0.02 eV (0.9%), a wider cell (where the site was the same) by 0.010 eV (0.5%), and more held layers by 0.007 eV (0.4%), where the percentages are of those energies' mean size.", "method": "Plane-wave PAW DFT in our DFT code. rev-vdW-DF2 made the structures and vibrations, from starts that learned potentials proposed, and r²SCAN+rVV10, optB88-vdW and RPBE are single points on those structures. optB88-vdW is close kin to rev-vdW-DF2, so their agreement shows little, and RPBE has no dispersion, so it binds large fragments too weakly. A star marks what is adsorbed. Each fragment is alone in its cell on a clean face, where a film that grows is crowded and rough. Energies are electronic, with no zero-point energy unless they say so. The slab is Mo66, with its lowest 30 atoms held, in a cell of 1.11 nm² by 25 Å, with a dipole correction. Its k-mesh is 2×2 shifted for structures and 3×3 for energies, which are extrapolated from a Gaussian smearing of 0.2 eV. Each energy had a search for lower electronic states. rev-vdW-DF2's also tested for a magnet, and the other methods have spin only where it found one. Wavenumbers are with the slab held still, so by the reduced mass the stretch of a bond to one of its atoms is too low, by up to about half where that atom is much the lighter. Reactants and products are each at their lowest found, and apart, from runs that aren't among those timed here. Atoms count as bonded within 1.22 times the sum of their covalent radii plus 0.1 Å, and hollows of different stacking aren't told apart.", "search": "The learned potential PET-MAD began 18 scans and 40 guesses with the bonds half made, and refined the lowest, which it also tried at 24 other places. Another learned potential climbed from 32 copies of the lowest tops. DFT tried 3 of the lowest paths, and a lower one may exist. Moves between sites and conformers are taken to be faster than the step. One calculator jumped between all these structures, which is the likely cause of any warning on its trajectory's energy.", "known_errors": ["Against 15 barriers of small molecules on Ru, Rh, Ir and NiAl, derived from measurements (three are those of functionals that match molecular beams, one of them RPBE), the mean absolute error was 0.41 eV (46% of the mean size) in rev-vdW-DF2, 0.50 (55%) in r²SCAN+rVV10, 0.35 (39%) in optB88-vdW and 0.16 (18%) in RPBE. On average rev-vdW-DF2 put the 7 from the gas 0.56 eV (77%) too low, the 5 splittings on the surface 0.29 eV (31%) too low and the 3 recombinations 0.28 eV (22%) too high. In rev-vdW-DF2, 29 differences between them of over 0.2 eV (0.87 on average) were 58% off, and 86% had the right sign. So rev-vdW-DF2 missed our pass mark (0.2 eV and 25%, with differences under 50% off and 85% right in sign). RPBE met it. Trends between faces are barely tested. No measured case had a halogen, a precursor or a large ligand, or was on Mo or a silicide.", "A random 162 steps were searched again on PET-MAD alone, about three times as hard and from another seed. In rev-vdW-DF2 its top was over 0.1 eV lower (about 14% of a typical barrier) in 24, and that much higher in 11. Only 10 of the lower ones were converged saddles that lead to the products, and those were at most 0.5 eV lower.", "As a test of the program alone, VASP made r²SCAN+rVV10 single points on the same structures for 1099 steps of smaller fragments without spin. Its barriers differed from our DFT code's by a mean 0.004 eV (0.6% of their mean size), and by at most 0.03."], "outcome": "The top is a saddle that was converged on DFT's forces, with a negative curvature along its mode. DFT relaxations from its two sides gave the structures before and after it. Those could stop at 0.05 eV/Å, so either may be a shelf and no true minimum.", "top_above_the_reactants_eV": {"rev-vdW-DF2": 0.5, "r²SCAN+rVV10": 0.52, "optB88-vdW": 0.49, "RPBE": 0.63, "range": "0.14 eV, 26% of their mean size (0.03 eV without RPBE)"}, "reaction_energy_eV": {"rev-vdW-DF2": -0.71, "r²SCAN+rVV10": -0.84, "optB88-vdW": -0.73, "RPBE": -0.64, "range": "0.20 eV, 27% of their mean size (0.13 eV without RPBE)", "signs": "agree"}, "rates": {"about": "By transition-state theory, at kT/h over the highest in free energy of the top and the two sides, with no tunnelling, diffusion or count of equivalent paths. Where two fragments meet, a constant is per site, and is to be multiplied by both coverages. The adsorbate's atoms vibrate harmonically on a rigid slab, with imaginary modes and those under 50 cm⁻¹ raised to that, which understates the entropy of what is loosely bound.", "°C": [200, 300, 400], "forward": {"rev-vdW-DF2_zero_point_change_to_the_top_eV": -0.03, "rev-vdW-DF2_prefactor_over_the_top_at_300_°C_per_s": "3.0e+12", "log10_rate_constant_per_s": {"rev-vdW-DF2": [7.5, 8.4, 9.0], "r²SCAN+rVV10": [7.2, 8.2, 8.8], "optB88-vdW": [7.5, 8.4, 9.0], "RPBE": [6.0, 7.2, 8.0], "range": [1.5, 1.2, 1.0], "range_without_RPBE": [0.3, 0.2, 0.2]}}, "backward": {"rev-vdW-DF2_zero_point_change_to_the_top_eV": -0.02, "rev-vdW-DF2_prefactor_over_the_top_at_300_°C_per_s": "8.1e+12", "log10_rate_constant_per_s": {"rev-vdW-DF2": [0.2, 2.4, 4.0], "r²SCAN+rVV10": [-1.4, 1.1, 2.9], "optB88-vdW": [0.1, 2.3, 3.9], "RPBE": [-0.5, 1.9, 3.5], "range": [1.6, 1.3, 1.1], "range_without_RPBE": [1.6, 1.3, 1.1]}}}, "in_rev-vdW-DF2": {"apart": {"SiF*": "Si to 6 Mo", "F*": "F to 2 Mo", "Si*": "Si to 6 Mo"}, "along_the_path": {"before": {"eV_against_the_top_on_the_structures_mesh": -0.51, "parting_F1–Si2_Å": 1.63, "bonded": "Si to 6 Mo"}, "top": {"eV_against_the_top_on_the_structures_mesh": 0.0, "parting_F1–Si2_Å": 2.03, "bonded": "F to 2 Mo; Si to 5 Mo"}, "after": {"eV_against_the_top_on_the_structures_mesh": -0.69, "parting_F1–Si2_Å": 3.16, "bonded": "F to 2 Mo; Si to 5 Mo"}}, "at_the_top": {"bonds_to_the_slab_Å": {"F1–Mo(s)": [2.23, 2.52], "Si2–Mo(s)": [2.46, 2.47, 2.79, 2.81, 2.87]}, "own_bonds_Å": {"F1–Si2": 2.03}, "bader_charge_e": -0.74, "bader_charges_e": {"F1": -0.8, "Si2": 0.07}, "work_function_eV": {"clean": 4.45, "with_it": 4.58}, "d_band_centre_of_the_bonded_atoms_when_clean_eV": -0.2, "largest_move_of_a_slab_atom_Å": 0.13, "wavenumbers_cm-1": "176i 91 149 238 287 360", "structure_Å": "F1 0.00 0.00 1.73; Si2 1.29 1.10 0.62; Mo(s) 0.25 -1.44 0.05; Mo(s) -1.80 0.52 0.04; Mo(s) 2.23 -0.61 -1.38; Mo(s) 0.17 1.27 -1.56; Mo(s) 1.16 3.65 -0.67; Mo(s) 3.24 1.83 -0.71"}}, "run_times": ["a search for a fragment's poses with the learned potential PET-MAD (68 atoms): 168 s on 16 vCPUs (Intel Xeon).", "a search for a step's saddles with the learned potential PET-MAD (68 atoms): 601 s on 16 vCPUs (AMD EPYC).", "rev-vdW-DF2 search for a saddle and its ends in our DFT code, with the learned potential PET-MAD choosing the steps (68 atoms): 699 s on 16 vCPUs (AMD EPYC).", "rev-vdW-DF2 relaxation of a slab in our DFT code (66 atoms): 29 s on 16 vCPUs (AMD EPYC).", "rev-vdW-DF2 single point on a slab in our DFT code, with a search for lower electronic states, 3 runs (66 to 68 atoms): 16 to 646 s each on 16 vCPUs (AMD EPYC, Intel Xeon).", "r²SCAN+rVV10 single point on a slab in our DFT code, with a search for lower electronic states, 2 runs (66 to 68 atoms): 117 to 210 s each on 16 vCPUs (AMD EPYC, Intel Xeon).", "optB88-vdW single point on a slab in our DFT code, with a search for lower electronic states, 2 runs (66 to 68 atoms): 36 to 135 s each on 16 vCPUs (AMD EPYC, Intel Xeon).", "RPBE single point on a slab in our DFT code, with a search for lower electronic states, 2 runs (66 to 68 atoms): 34 to 104 s each on 16 vCPUs (AMD EPYC, Intel Xeon).", "searches for saddles and their ends with a learned potential, and not DFT (68 atoms): 30 s on one shared H100.", "rev-vdW-DF2 force constants of an adsorbate by finite differences in our DFT code (68 atoms): 136 s on 16 vCPUs (AMD EPYC)."]}